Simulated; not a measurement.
{"step": "Mo((CH3)3CN)2(N(CH3)2)2* → Mo((CH3)3CN)(N(CH3)2)2* + (CH3)3CN*", "covered_by": "CO*, 8 in the cell, or 4.6 a nm²", "face": "Mo(110)", "about": "Part of a network of reactions for the thermal atomic layer deposition of Mo on itself. The slab was cut from the crystal at rev-vdW-DF2's lattice (a = 3.149 Å), and is 6.7 Å thick, with its lowest 50% of atoms held. In rev-vdW-DF2's tests of this slab with Cl, CO and an adatom, a finer k-mesh than the energies' moved an energy of adsorption by up to 0.03 eV (1.5%), a wider cell (where the site was the same) by 0.02 eV (0.8%), and more held layers by 0.02 eV (0.9%), where the percentages are of those energies' mean size. ", "method": "Plane-wave PAW DFT in our DFT code. rev-vdW-DF2 made the structures and vibrations, from starts that learned potentials proposed, and r²SCAN+rVV10, optB88-vdW and RPBE are single points on those structures. optB88-vdW is close kin to rev-vdW-DF2, so their agreement shows little. RPBE has no dispersion, so it binds large fragments too weakly, to the slab and to each other. A star marks what is adsorbed. Energies are electronic, with no zero-point energy unless they say so. PET-MAD ran with D3 dispersion. The slab is Mo100, with its lowest 50 atoms held, in a cell of 1.75 nm² by 25 Å, with a dipole correction. Its k-mesh is 2×2 shifted for structures and 3×3 for energies, which are extrapolated from a Gaussian smearing of 0.2 eV. Each energy had a search for lower electronic states. rev-vdW-DF2's also tested for a magnet, and the other methods have spin only where it found one. In a bond or a structure the slab's atoms are marked (s) and the layer's (l), and z is from the slab's highest atom under the layer alone. Atoms count as bonded within 1.22 times the sum of their covalent radii plus 0.1 Å, and hollows of different stacking aren't told apart. Wavenumbers are with the slab held still, so by the reduced mass the stretch of a bond to one of its atoms is too low, by up to about half where that atom is much the lighter. The layer is held still too, so the stretch of a heavy atom's bond to one of its light atoms can be several times too low. The layer's copies are spectators, and whatever the equation names is added to them. Every structure has that same count, which stay whole on the slab but are arranged anew, and its energy is taken against the layer alone, as its own search arranged it, which needn't be the lowest way. What is added can squeeze the spectators into the rest of a small cell, which can cost more than on a wide face at this coverage. Only a metal atom that is added, bare or in a complex, may bond to spectators, and not if one of its ligands is their like. Any other bond to one counts as another species, and so as another step. Whether such a layer would form, or last at a process's temperature, isn't tested here. Each reactant and product is at its lowest found, in a cell of its own with the whole layer. But Mo((CH3)3CN)2(N(CH3)2)2* was sought by landing the free molecule, so a lower form may lie behind a barrier. A path may pass through such a form, and the values still count from the given one.", "the_layer_alone_in_rev-vdW-DF2": {"copies_by_their_bonds": {"C to 3 Mo; O to 1 Mo": 5, "C to 3 Mo; O to 2 Mo": 2, "C to 2 Mo": 1}}, "search": "The learned potential PET-MAD began 18 scans and 40 guesses with the bonds half made, tried tops in 96 further arrangements of the spectators, and refined the lowest. DFT tried 3 of its lowest paths, and a lower one may exist. Moves between sites, of the spectators too, are taken to be faster than the step.", "known_errors": ["Against 15 barriers of small molecules on Ru, Rh, Ir and NiAl, derived from measurements (three are those of functionals that match molecular beams, one of them RPBE), the mean absolute error was 0.41 eV (46% of the mean size) in rev-vdW-DF2, 0.50 (55%) in r²SCAN+rVV10, 0.35 (39%) in optB88-vdW and 0.16 (18%) in RPBE. On average rev-vdW-DF2 put the 7 from the gas 0.56 eV (77%) too low, the 5 splittings on the surface 0.29 eV (31%) too low and the 3 recombinations 0.28 eV (22%) too high. In rev-vdW-DF2, 29 differences between them of over 0.2 eV (0.87 on average) were 58% off, and 86% had the right sign. So rev-vdW-DF2 missed our pass mark (0.2 eV and 25%, with differences under 50% off and 85% right in sign). RPBE met it. Trends between faces are barely tested. No measured case had a halogen, a precursor or a large ligand, or was on Mo or a silicide.", "In all 26 whole reactions that were checked against tabulated enthalpies (of metal halides, carbonyls and RuO₄), all four methods put the way from the gaseous precursor to the film too far uphill, by a mean 1.6 to 1.9 eV a molecule (47% to 57% of the mean size). Their spread doesn't show this error, and how it's shared among the steps is unknown.", "That check is of clean faces. Among spectators only two values were checked, water's binding among O on Ru and CO's barrier to burning among O on Rh (with 0.44 of a layer, against the measured 0.5), and the mean absolute error was 0.18 eV (20% of the mean size) in rev-vdW-DF2, 0.33 (37%) in r²SCAN+rVV10, 0.18 (21%) in optB88-vdW and 0.27 (30%) in RPBE. These are too few for a pass.", "A lower arrangement may exist. A fragment that is no step's reactant has seldom had such a start.", "Of 161 random states and tops on covered faces, a search twice as long from another seed found one lower by over 0.1 eV for 29 (18%), by 1.12 eV at most, and only a higher one for 25. It found one for 1 of the 2 that had none.", "In 14 random cases with no spin in the narrower cells, VASP's r²SCAN+rVV10 gave the saddles' heights over their two ends within 0.008 eV of this program's on average (1.0% of their mean size), and 0.04 eV at worst."], "outcome": "The top is a saddle that was converged on DFT's forces, with a negative curvature along its mode. DFT relaxations from its two sides gave the structures before and after it. Those could stop at 0.05 eV/Å, so either may be a shelf and no true minimum.", "top_above_the_reactants_eV": {"covered": {"rev-vdW-DF2": 0.69, "r²SCAN+rVV10": 0.64, "optB88-vdW": 0.69, "RPBE": 0.68, "range": "0.05 eV, 7% of their mean size (0.05 eV without RPBE)"}, "clean": {"rev-vdW-DF2": 0.46, "r²SCAN+rVV10": 0.46, "optB88-vdW": 0.44, "RPBE": 0.21}}, "top_above_the_free_molecule_eV": {"covered": {"rev-vdW-DF2": -4.01, "r²SCAN+rVV10": -4.46, "optB88-vdW": -4.32, "RPBE": 0.54, "range": "5.00 eV, 150% of their mean size (0.45 eV without RPBE)", "signs": "differ, but only by RPBE's"}, "clean": {"rev-vdW-DF2": -4.22, "r²SCAN+rVV10": -4.81, "optB88-vdW": -4.24, "RPBE": -0.22}}, "rise_of_the_top_from_the_clean_face_eV": {"rev-vdW-DF2": 0.21, "r²SCAN+rVV10": 0.35, "optB88-vdW": -0.08, "RPBE": 0.76, "range": "0.84 eV, 240% of their mean size (0.43 eV without RPBE)", "signs": "differ"}, "rates": {"about": "By transition-state theory, at kT/h over the highest in free energy of the top and the two sides, with no tunnelling, diffusion or count of equivalent paths. Where two fragments meet, a constant is per site, and is to be multiplied by both coverages. The adsorbate's atoms vibrate harmonically on a rigid slab, with imaginary modes and those under 50 cm⁻¹ raised to that, which understates the entropy of what is loosely bound. They leave out the layer's own vibrations and the entropy of its arrangements. The products apart have no energy here, so no rise to them is counted.", "°C": [200, 300, 400], "forward": {"rev-vdW-DF2_zero_point_change_to_the_top_eV": 0.0, "rev-vdW-DF2_prefactor_over_the_top_at_300_°C_per_s": "8.5e+12", "log10_rate_constant_per_s": {"rev-vdW-DF2": [5.5, 6.9, 7.8], "r²SCAN+rVV10": [6.1, 7.3, 8.2], "optB88-vdW": [5.6, 6.9, 7.8], "RPBE": [5.7, 7.0, 7.9], "range": [0.6, 0.4, 0.4], "range_without_RPBE": [0.6, 0.4, 0.4]}}, "from_the_gas": {"about": "Of an ideal gas that is trapped at every collision, and then either leaves or takes this step, on 15 sites a nm². It assumes a free way to where the path begins, which may be a ready hole in the layer, so the real chance may be orders of magnitude lower.", "collisions_per_site_and_s_at_10_Pa": [4500.0, 4100.0, 3700.0], "log10_chance_per_collision_if_the_way_in_is_free": {"rev-vdW-DF2": [0.0, 0.0, 0.0], "r²SCAN+rVV10": [0.0, 0.0, 0.0], "optB88-vdW": [0.0, 0.0, 0.0], "RPBE": [-17.5, -16.5, -15.7], "range": [17.5, 16.5, 15.7], "range_without_RPBE": [0.0, 0.0, 0.0]}}}, "in_rev-vdW-DF2": {"apart": {"Mo((CH3)3CN)2(N(CH3)2)2*": "Mo to 4 Mo; N to 1 Mo (×4)"}, "along_the_path": {"before": {"eV_against_the_top_on_the_structures_mesh": -0.68, "parting_Mo1–N15_Å": 2.09, "bonded": "Mo to 4 Mo; N to 1 Mo (×4)"}, "top": {"eV_against_the_top_on_the_structures_mesh": 0.0, "parting_Mo1–N15_Å": 3.7, "bonded": "Mo to 4 Mo; N to 1 Mo (×4)"}, "after": {"eV_against_the_top_on_the_structures_mesh": -0.83, "parting_Mo1–N15_Å": 4.56, "bonded": "Mo to 3 Mo; N to 3 Mo; N to 1 Mo (×3)"}}, "at_the_top": {"bonds_to_the_slab_Å": {"Mo1–Mo(s)": [2.6, 2.67, 2.68, 3.41], "N15–Mo(s)": [1.86], "N29–Mo(s)": [2.03], "N34–Mo(s)": [2.23], "N43–Mo(s)": [2.22]}, "own_bonds_Å": {"C2–C6": 1.55, "C6–C7": 1.55, "C6–C11": 1.54, "C6–N15": 1.48, "C16–C20": 1.53, "C20–C21": 1.53, "C20–C25": 1.54, "Mo1–N29": 1.9, "C20–N29": 1.48, "Mo1–N34": 2.13, "C30–N34": 1.47, "N34–C35": 1.47, "Mo1–N43": 2.13, "C39–N43": 1.47, "N43–C44": 1.47}, "bader_charge_e": -1.23, "bader_charges_e": {"Mo1": 1.08, "C2": 0.02, "C6": 0.34, "C7": 0.02, "C11": 0.02, "N15": -1.09, "C16": 0.02, "C20": 0.34, "C21": 0.01, "C25": 0.01, "N29": -1.09, "C30": 0.28, "N34": -1.12, "C35": 0.29, "C39": 0.29, "N43": -1.11, "C44": 0.28}, "work_function_eV": {"the_layer_alone": 5.67, "with_it": 4.29}, "wavenumbers_cm-1": "98i 69 77 83 95 100 102 121 126 135 141 149 167 174 182 186 195 201 214 216 224 231 235 246 270 287 290 297 304 307 311 315 326 358 359 370 383 387 389 427 435 460 483 493 501 503 530 534 624 772 780 880 892 893 900 904 910 935 940 948 964 975 992 996 997 998 1010 1043 1052 1083 1099 1105 1119 1126 1134 1161 1169 1183 1186 1188 1190 1314 1325 1333 1343 1344 1354 1360 1369 1377 1379 1386 1391 1395 1400 1408 1412 1414 1415 1423 1426 1431 1432 1437 1437 1440 1446 1454 1459 1466 1468 2754 2780 2782 2806 2878 2878 2883 2891 2917 2919 2924 2927 2928 2930 2941 2952 2984 2988 2990 2999 3006 3007 3015 3044 3047 3055 3058 3065 3070 3081", "to_the_nearest_spectators_Å": ["H47–O(l) 2.36", "H4–O(l) 2.38", "H12–C(l) 2.41"], "structure_Å": "Mo1 0.00 0.00 2.10; C2 -2.87 4.21 3.43; H3 -3.51 4.64 4.21; H4 -3.02 4.82 2.52; H5 -1.83 4.33 3.74; C6 -3.27 2.73 3.19; C7 -2.56 1.87 4.28; H8 -3.13 0.95 4.49; H9 -2.51 2.45 5.21; H10 -1.54 1.59 3.99; C11 -4.78 2.59 3.44; H12 -5.10 1.55 3.31; H13 -5.36 3.22 2.75; H14 -5.00 2.90 4.47; N15 -2.88 2.30 1.83; C16 3.76 -1.14 3.26; H17 3.83 -0.06 3.43; H18 4.24 -1.39 2.29; H19 4.37 -1.65 4.02; C20 2.32 -1.66 3.30; C21 2.33 -3.19 3.20; H22 1.33 -3.64 3.27; H23 2.96 -3.62 4.00; H24 2.81 -3.51 2.25; C25 1.64 -1.23 4.62; H26 2.19 -1.61 5.48; H27 0.61 -1.61 4.68; H28 1.62 -0.13 4.70; N29 1.55 -1.11 2.17; C30 0.21 3.10 2.81; H31 0.25 3.06 3.92; H32 -0.84 3.14 2.49; H33 0.72 4.04 2.51; N34 0.87 1.94 2.20; C35 2.27 2.01 2.60; H36 2.41 1.83 3.69; H37 2.70 3.01 2.40; H38 2.87 1.21 2.09; C39 -1.24 -2.81 2.61; H40 -0.31 -3.17 2.09; H41 -2.08 -3.50 2.41; H42 -1.01 -2.89 3.69; N43 -1.57 -1.43 2.21; C44 -2.85 -1.09 2.86; H45 -2.79 -1.24 3.95; H46 -3.11 -0.05 2.64; H47 -3.65 -1.75 2.49; Mo(s) -2.30 1.64 0.20; Mo(s) -1.39 -0.97 0.04; Mo(s) 0.47 1.62 0.03; Mo(s) 1.38 -0.99 0.15; O(l) -4.69 -3.84 2.85; O(l) -4.77 6.38 2.12; C(l) -5.93 0.37 1.38"}}, "doubts": ["The barrier to getting through the layer from the gas has no estimate here, and may be what limits this step."], "run_times": ["a search for a fragment's layers with the learned potential PET-MAD (166 atoms): 9,360 s on 16 vCPUs (AMD EPYC).", "anneals by molecular dynamics, and relaxations with a learned potential, and not DFT (116 atoms): 78 s on one shared H100.", "relaxations with a learned potential, and not DFT (116 atoms): 2 s on one shared H100.", "rev-vdW-DF2 relaxation of a slab in our DFT code, 4 runs (116 atoms): 185 to 273 s each on 16 vCPUs (AMD EPYC, Intel Xeon).", "rev-vdW-DF2 single point on a slab in our DFT code, with a search for lower electronic states, 3 runs (116 atoms): 101 to 1,274 s each on 16 vCPUs (AMD EPYC, Intel Xeon).", "a search for a fragment's poses with the learned potential PET-MAD (147 atoms): 1,526 s on 16 vCPUs (AMD EPYC).", "a search for a step's saddles with the learned potential PET-MAD, 3 runs (147 to 163 atoms): 925 to 3,200 s each on 16 vCPUs (AMD EPYC).", "a search for a fragment's poses among spectators with the learned potential PET-MAD (163 atoms): 2,285 s on 16 vCPUs (AMD EPYC).", "rev-vdW-DF2 search for a saddle and its ends in our DFT code, with the learned potential PET-MAD choosing the steps (163 atoms): 7,137 s on 16 vCPUs (Intel Xeon).", "r²SCAN+rVV10 single point on a slab in our DFT code, with a search for lower electronic states, 2 runs (116 to 163 atoms): 326 to 425 s each on 16 vCPUs (AMD EPYC, Intel Xeon).", "optB88-vdW single point on a slab in our DFT code, with a search for lower electronic states, 2 runs (116 to 163 atoms): 117 to 132 s each on 16 vCPUs (AMD EPYC).", "RPBE single point on a slab in our DFT code, with a search for lower electronic states, 2 runs (116 to 163 atoms): 134 to 222 s each on 16 vCPUs (Intel Xeon).", "a run of our DFT code that needed more memory (163 atoms): 640 s on 16 vCPUs (Intel Xeon).", "rev-vdW-DF2 single point on a slab in our DFT code, with a search for lower electronic states (163 atoms): 289 s on 32 vCPUs (AMD EPYC).", "rev-vdW-DF2 force constants of an adsorbate by finite differences in our DFT code, 8 runs (163 atoms): 1,306 to 3,445 s each on 16 vCPUs (AMD EPYC, Intel Xeon)."]}